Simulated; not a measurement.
{"formula": "CaHfZn", "space_group": "P4/nmm", "property": "optical response and colour of a metal", "method": {"name": "r²SCAN", "program": "dft", "known_error": "In our tests on 21 metals, its reflectance near 633 nm missed the measured one by 4 percentage points in the median, but by 19 to 28 in copper, TiN and AuAl₂, and in an earlier test by 38 in VN."}, "notes": ["The spectrum is that of independent particles, without local fields or spin–orbit coupling. The free electrons' damping isn't calculated, but taken as 0.1 eV. The transitions between bands are smeared by 0.1 eV, and their lifetimes, which would smooth peaks and dips, are left out.", "A reflectance is a flat surface's at normal incidence, and the colour is that of its mirror reflection in daylight. They and ε are means over polarisations. The film is free-standing and has that mean ε, and the sunlight is AM1.5G. The sphere is far smaller than the wavelength, and a value for a range is a mean over photon energy.", "The lowest plasmon is taken as the first energy at which ε₁ rises through zero with an ε₂ under 2, or under 5 if that zero is sharp. The strongest peak of energy loss can lie far higher. Over 8 eV ε₁ often grazes zero, so the plasmon can be many eV wide, and another zero could have counted. Its energy hasn't been tested against measurement."], "structure": {"origin_choice": 2, "cell": {"a": 3.462, "c": 12.035}, "sites": [["Ca", "2c", 0.25, 0.25, 0.1342], ["Hf", "2c", 0.25, 0.25, 0.4213], ["Zn", "2c", 0.25, 0.25, 0.6986]], "relaxed_in": "r²SCAN", "starting_structure": "a calculated one from the Open Quantum Materials Database"}, "values": {"unscreened_plasma_energy_of_free_electrons_eV": 3.63, "least_unscreened_plasma_energy_over_polarisations_eV": 1.65, "polarisation_of_plasmon_and_onset": "across c", "lowest_plasmon_eV": 12.82, "interband_onset_eV": null, "reflectance_percent": {"450 nm": 51, "550 nm": 51, "633 nm": 57, "650 nm": 59}, "permittivity_at_633_nm": {"ε1": -5.6, "ε2": 13}, "interband_ε2": {"0.5 eV": 40, "0.75 eV": 24, "1 eV": 21, "1.25 eV": 27, "1.5 eV": 25, "2 eV": 13, "3 eV": 6.4, "5 eV": 4.9}, "plasmonic_quality_−ε1/ε2_at_633_nm": 0.42, "colour_CIELAB": {"L*": 77, "a*": 3, "b*": 2, "C*": 4}, "sunlight_absorbed_by_an_opaque_piece_percent": 44, "daylight_through_a_10_nm_film_percent": 35, "width_of_hyperbolic_range_eV": 0.0, "absorption_of_a_small_sphere_in_water_um2_per_um3": {"400 to 700 nm": 26, "700 to 1350 nm": 5.7}, "mean_interband_ε2_from_800_to_2500_nm": 26}, "ground_state": {"method": "r²SCAN", "program": "dft", "energy_above_hull_meV_per_atom": 67, "magnetic_order": "none"}, "notes_on_the_results": {"notes": ["The free electrons' plasma energy is 3.63 eV (4.3 across c and 1.7 along c). The plasmon is given for light polarised across c, where the crystal conducts best. That polarisation's ε₁ first rises through zero at 0.94 eV, but with an ε₂ of 18 that is too damped to count as a plasmon. The lowest zero that is sharp, or has little loss, is the plasmon at 12.82 eV.", "Up to 8 eV, the mean ε₂ of the transitions between bands has local peaks of 27 at 1.3 eV, 7.6 at 3.9 eV and 6.0 at 5.5 eV. For light polarised across c, the ε₂ of the transitions between bands is already over 1 at 0.3 eV, the lowest energy that is looked at, so no onset is given. A clear window, in which it stays under 1 just above the plasmon, is looked for only where the plasmon lies under 5 eV.", "At 633 nm, depending on the polarisation, it reflects 58% across c and 55% along c, a contrast of 3 points.", "Between 0.5 and 5 eV, a small sphere of it in water absorbs with its most prominent peak at 4.96 eV, where its cross-section for each volume is 79 μm² per μm³ and ε is −0.42 + 4.4i for the polarisation that absorbs most. The sphere's plasmon needs ε₁ near −3.5 and a small ε₂.", "From 2.83 eV to 3.58 eV, ε₁ is negative for one polarisation and positive for another, and that is the widest of several such stretches. But to count as hyperbolic it has to be larger in size than ε₂ in both, and no such range is 0.05 eV wide. Within that stretch it comes nearest at 3.22 eV, where ε is −1.4 + 5.4i across c and 1.7 + 6.5i along c."]}, "run_times": {"this_property": ["r²SCAN single point with independent-particle optics (6 atoms, 400 k-points, 111 bands, k·p interpolation between the k-points): 50 s on 4 vCPUs (AMD EPYC)."]}}